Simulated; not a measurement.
{"formula": "CrVWO6", "space_group": "P-31c", "property": "refractive index and optical absorption", "method": {"name": "r²SCAN+U by independent particles, moved to HSE06's gap, without excitons, local fields, phonons or spin–orbit coupling", "program": "dft", "known_error": "We have no test on magnets, and in our tests on 54 other crystals with direct gaps over 1.2 eV, it missed the refractive index measured below the gap by 3% on average."}, "notes": ["HSE06 can hold up moments and open a false gap in a compound that is really a metal, as many with one d electron or a mixed valence are.", "The onsets share the error of HSE06's gap. In our tests on 44 magnetic insulators of 3d metals, HSE06 missed the measured gap, mostly an edge of absorption, by 0.7 eV on average, and was usually too wide.", "The remaining notes are on the crystal's structure and ground state.", "In our tests on oxides, the gap in r²SCAN with a U missed measured ones by 0.5 eV on average, and was about as often too wide as too narrow.", "r²SCAN+U can choose the wrong magnetic order, or give one to a crystal that really has none."], "caution": "Some of these results are doubtful; see the notes after them.", "values": {"refractive_index_at_long_wavelengths": 2.4, "electronic_permittivity": 5.76, "refractive_index_at_589_nm": 2.56, "refractive_index_at_589_nm_by_polarisation": {"across c": 2.6, "along c": 2.5}, "birefringence_at_long_wavelengths": 0.108, "birefringence_at_589_nm": 0.1, "abbe_number": null, "onset_of_direct_absorption_at_1_per_μm_eV": 2.29, "onset_above_band_gap_eV": 0.24, "onset_of_direct_absorption_at_10_per_μm_eV": 3.36, "direct_absorption_at_589_nm_per_μm": 0, "efficiency_of_an_ideal_solar_cell_0.5_μm_thick_by_direct_absorption_percent": 13.7}, "structure": {"cell": {"a": 4.963, "c": 8.836}, "sites": [["Cr", "2c", "1/3", "2/3", 0.25], ["V", "2b", 0, 0, 0], ["W", "2d", "2/3", "1/3", 0.25], ["O", "12i", 0.0104, 0.3435, 0.6306]], "relaxed_in": "r²SCAN+U (U = 1 eV on Cr, 1 eV on V and 3 eV on W)", "starting_structure": "a calculated one from the Alexandria database"}, "ground_state": {"method": "r²SCAN+U", "program": "dft", "energy_above_hull_meV_per_atom": 66, "magnetic_order": "ferromagnetic"}, "notes_on_the_results": {"notes": ["Every transition is moved up by 1.25 eV, which makes the least direct gap 2.11 eV, as in HSE06. The band gap in HSE06 is 2.05 eV, and without phonons nothing is absorbed between the two.", "The transition across r²SCAN+U's least direct gap, at M, is forbidden or nearly so: its Kane energy 2|p|²/m is under 0.01 eV. No transition at that point up to 3.0 eV higher has a mean Kane energy of 1 eV.", "Some polarisation reaches 1 per μm at 2.27 eV, and at 2.47 eV all of them do, a spread of 0.21 eV. By axis, it is first reached at 2.47 eV across c and 2.27 eV along c. In between, the strongest absorption falls back to 2.0 per μm, at 2.47 eV.", "Up to 9 eV, the mean ε₂, smoothed by 0.1 eV, has peaks of 0.79 at 2.7 eV, 3.3 at 3.9 eV, 8.1 at 6.4 eV and 5.7 at 8.0 eV.", "The mean index rises by 0.1730 from 656 to 486 nm, for an Abbe number of 9.0, which doesn't count, since the crystal absorbs at or near those wavelengths.", "Sunlight (AM1.5G) offers 13.4 mA/cm² above the band gap of 2.05 eV, of which a film 500 nm thick on a mirror, with no reflection at its front, absorbs 8.5 by direct transitions. With only the radiative loss of a perfect absorber with that gap, a film's efficiency would be 13.7%. That is as uncertain as the absorption near the edge.", "The shift exceeds the gap that it corrects, so the strength of the absorption near the edge is uncertain. Where that absorption is strong, the index is uncertain too, even at long wavelengths. In a magnet one shift for all transitions is crude, and those within an ion's own shell, which colour many such crystals, are missing. If p, d or f levels of W form a band edge, spin–orbit coupling mixes them, which can brighten a weak or forbidden transition, though not one that parity forbids, and can shrink the spread between polarisations."]}, "run_times": {"this_property": ["HSE06 single point with band energies (18 atoms, 48 k-points, bands at 3 k-points, spin-polarised): 65 s on 16 vCPUs (AMD EPYC).", "r²SCAN+U single point with independent-particle optics, 2 runs (18 atoms, 320 k-points, spin-polarised): 27 s (1 k-point for the optics, 53 empty bands) and 8.9 min (76 empty bands, k·p interpolation between the k-points) on 16 vCPUs (AMD EPYC).", "Together these used 2.8 vCPU-hours."]}}